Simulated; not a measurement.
{"formula": "Y6SiAs2Se3", "space_group": "C2/m", "property": "plasma frequency and Fermi velocity", "method": {"name": "r²SCAN", "program": "The DFT code and BoltzTraP2 26.3.1", "known_error": "In our tests on 28 metals, its plasma frequencies missed the measured ones by 13% in the median and were mostly too high, most of all in the magnets Fe and FeSn, at 1.7 and 2.6 times the measured."}, "notes": ["BoltzTraP2 interpolated the bands from 557 irreducible k-points. The sums over the Fermi surface are at 300 K, without spin–orbit coupling. The plasma frequency is Drude's, unscreened. All electrons are taken to have one mean free path λ, which isn't calculated. Correlations that make electrons heavier are left out."], "values": {"plasma_frequency_eV": 4.09, "rms_fermi_velocity_1e5_m_per_s": 7.64, "resistivity_times_mean_free_path_1e-16_ohm_m2": 23.1, "lowest_plasma_frequency_eV": 3.85, "highest_plasma_frequency_eV": 4.23, "resistivity_times_mean_free_path_along_best_axis_1e-16_ohm_m2": 21.5, "resistivity_times_mean_free_path_along_worst_axis_1e-16_ohm_m2": 25.3}, "structure": {"cell": {"a": 17.926, "b": 4.1, "c": 8.243, "beta": 103.57}, "sites": [["Y", "4i", 0.1614, 0, 0.0878], ["Y", "4i", 0.1691, 0, 0.5762], ["Y", "4i", 0.4983, 0, 0.7616], ["Si", "2a", 0, 0, 0], ["As", "4i", 0.3328, 0, 0.6656], ["Se", "2c", 0, 0, 0.5], ["Se", "4i", 0.3319, 0, 0.1675]], "relaxed_in": "r²SCAN", "starting_structure": "a calculated one from the Alexandria database"}, "ground_state": {"method": "r²SCAN", "program": "dft", "energy_above_hull_meV_per_atom": 6, "magnetic_order": "none"}, "notes_on_the_results": {"notes": ["The plasma frequency is 4.23 eV along b, 4.17 at 10° from [101] and 3.85 at 23° from c, with a root mean square of 4.09. On their own k-mesh, these sums have 0.27 states per eV and atom at the Fermi level.", "The resistivity times λ is 21.5 × 10⁻¹⁶ Ω m² along b, 22.9 at 18° from [101] and 25.3 at 23° from [10−1], with a harmonic mean of 23.1."]}, "run_times": {"this_property": ["r²SCAN single point with band energies, 5 runs (12 atoms, 160 k-points): from 15 s (bands at 85 k-points) to 25 s (bands at 557 k-points) on 16 vCPUs (AMD EPYC), summing to 98 s.", "BoltzTraP2, band interpolation and Boltzmann transport, 3 runs (12 atoms, 4 bands): from 7 s (85 irreducible k-points) to 7 s (557 irreducible k-points) on 4 vCPUs (Intel Xeon), summing to 21 s.", "Together these used 28 vCPU-minutes."]}}